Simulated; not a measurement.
{"formula": "Ra2OBrF", "space_group": "P3m1", "property": "spin–orbit splittings at the band edges", "method": {"name": "r²SCAN with spin–orbit coupling", "program": "dft", "known_error": "In our tests on 11 semiconductors with no atom heavier than tellurium, r²SCAN's split-off energies were typically 5% under the measured ones (in Carrier and Wei, arXiv:cond-mat/0403409), while its gaps are usually too narrow, and its spin splittings have had only one test against measurement (Sakano et al., arXiv:1205.3005)."}, "notes": ["The bands, and so the gap, were made self-consistent with spin–orbit coupling, with no atom moved.", "The remaining notes are on the crystal's structure and ground state.", "Nearly all the compounds of Ra from which the hull is built are copies of like elements' compounds, so a missing competing phase is likelier than usual.", "The gap in r²SCAN+rVV10 is typically 20 to 30% too narrow, by our tests.", "With spin–orbit coupling a gap in r²SCAN+rVV10 is usually too narrow, so it needn't be nearer the real one than the gap without."], "values": {"r²SCAN_gap_without_the_coupling_eV": 2.83, "r²SCAN_gap_with_the_coupling_eV": 2.66, "valence_top_at": "H", "conduction_bottom_at": "Γ", "valence_spin_splitting_meV": 310, "conduction_spin_splitting_meV": 0, "conduction_spin_splitting_coefficient_α_eV_Å": 0.05}, "structure": {"cell": {"a": 4.51, "c": 8.072}, "sites": [["Ra", "1a", 0, 0, 0], ["Ra", "1b", "1/3", "2/3", 0.4088], ["O", "1a", 0, 0, 0.3123], ["Br", "1c", "2/3", "1/3", 0.7156], ["F", "1b", "1/3", "2/3", 0.062]], "relaxed_in": "r²SCAN+rVV10", "starting_structure": "a guess, made by putting other elements into another crystal's structure, with its cell estimated from like compounds, by learned potentials and a fit to DFT's volumes"}, "ground_state": {"method": "r²SCAN+rVV10", "program": "dft", "energy_above_hull_meV_per_atom": 23, "magnetic_order": "none"}, "notes_on_the_results": {"notes": ["Without the coupling, neither edge is a threefold level that lies clear of the other bands, so no split-off energy is given.", "Spins at the valence edge: the band's two branches lie 307 meV apart, with their spins along [0 0 1]. The edge is a valley away from the k-points at which time reversal makes them meet, so it has no linear coefficient. Of such points the band comes nearest to the edge at M, 106 meV lower, near which its branches part by 2αk, with α of 0.27 eV Å along [0 1 0], 0.05 roughly along [2 1 0], and next to nothing at right angles to both.", "Spins at the conduction edge: the band's two branches lie within 1 meV of each other. Near Γ they part by 2αk, with a linear coefficient α of 0.05 eV Å across [0 0 1] and next to nothing along it. The spins circle round the point at right angles to k, in Rashba's pattern. Their component along any one axis makes up at most 50% of their squared length, with each direction of k weighted by its splitting squared. Rashba's pattern makes up 100% of the spins' squared length, with the same weights."]}, "run_times": {"this_property": ["r²SCAN single point, 2 runs (5 atoms): 13 s (75 k-points) and 24 s (320 k-points) on 4 vCPUs (Intel Xeon).", "r²SCAN single point with band energies, 3 runs (5 atoms, 75 k-points): from 13 s (bands at 32 k-points) to 28 s (bands at 77 k-points) on 4 vCPUs (Intel Xeon), summing to 58 s.", "r²SCAN+SOC single point with band energies (5 atoms, 75 k-points, with a search for the band edges over many further k-points): 30 s on 16 vCPUs (Intel Xeon).", "Together these used 14 vCPU-minutes."]}}